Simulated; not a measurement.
{"formula": "SrZnGe", "space_group": "P-6m2", "property": "electric field gradients and quadrupole couplings", "method": {"name": "r²SCAN", "program": "dft", "known_error": "In our tests on 74 crystals, 83 quadrupole couplings of various elements lay typically 10% from the measured ones, and within 25% four times in five, though small ones can be far off."}, "notes": ["The gradients are for atoms at rest. Vzz is the tensor's principal value of largest size. A coupling is the size of eQVzz/h, for the isotope's tabulated quadrupole moment Q (Stone, IAEA, INDC(NDS)-0833, 2021)."], "caution": "Some of these results are doubtful; see the notes after them.", "values": {"sites": {"Sr": {"Vzz_1e21_V_per_m2": -2.08, "asymmetry": 0.0, "isotope": "87Sr", "quadrupole_coupling_size_MHz": 15.4, "highest_NQR_line_MHz": 2.56}, "Zn": {"Vzz_1e21_V_per_m2": 8.98, "asymmetry": 0.0, "Vzz_axis": "along c", "isotope": "67Zn", "quadrupole_coupling_size_MHz": 26.5, "highest_NQR_line_MHz": 7.94}, "Ge": {"Vzz_1e21_V_per_m2": -1.24, "asymmetry": 0.0, "isotope": "73Ge", "quadrupole_coupling_size_MHz": 5.89, "highest_NQR_line_MHz": 0.981}}}, "structure": {"cell": {"a": 4.288, "c": 4.646}, "sites": [["Sr", "1a", 0, 0, 0], ["Zn", "1d", "1/3", "2/3", 0.5], ["Ge", "1f", "2/3", "1/3", 0.5]], "relaxed_in": "r²SCAN", "starting_structure": "a calculated one from the Materials Project"}, "ground_state": {"method": "r²SCAN", "program": "dft", "energy_above_hull_meV_per_atom": 30, "magnetic_order": "none"}, "notes_on_the_results": {"notes": ["At Sr and Ge, a coarser mesh of k-points may change the gradient by up to a quarter, or by 0.04 × 10²¹ V/m² where it is small.", "The remaining notes are on the crystal's structure and ground state.", "The crystal lies 30 meV per atom above another structure of this formula, one built by analogy with a form of SrZnSi, in space group P6_3/mmc."]}, "run_times": {"this_property": ["r²SCAN single point with electric field gradients (3 atoms, 16,224 k-points): 23 s on 16 vCPUs (Intel Xeon).", "r²SCAN single point with electric field gradients (3 atoms, 6,498 k-points): 31 s on 4 vCPUs (Intel Xeon).", "Together these used 8.2 vCPU-minutes."]}}